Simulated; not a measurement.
{"formula": "TiO2", "space_group": "P4_2/mnm", "property": "the electronic and static permittivities, Born charges and optical vibrations at Γ", "method": {"name": "the dielectric response, starting from the crystal as relaxed in revPBE", "program": "our DFT code", "run_in": "revPBE", "as_run": ["Our DFT code calculated the response to a field and the vibrations at Γ by perturbation theory in revPBE, for the relaxed crystal."], "by_quantity": ["birefringence: revPBE, of the electrons alone, at long wavelengths; in size", "refractive index: revPBE, of the electrons alone, at long wavelengths"], "in_general": "Perturbation theory gives the electronic permittivity and, except in most magnets, the Born charges. Where it can't take the ground state's functional, another stands in. Harmonic vibrations give the ions' part. Against measurements, r²SCAN's electronic permittivity was typically 5% off (HSE06's 2%), at worst 31% high or 66% low, and the top frequency 3%. Across 120 crystals, r²SCAN's static permittivity was typically 4% off below 20, and 21% above. Our DFT code gives the electrons' response and force constants. A repeat uses VASP. Our own scripts take slopes where runs give only forces or Berry phases, impose symmetry and sum rules, find the modes, and apply Gonze and Lee's formulas."}, "notes": ["Our DFT code calculated the response to a field and the vibrations at Γ by perturbation theory in revPBE, for the relaxed crystal."], "caution": "Some of these results are doubtful; see the notes after them.", "structure": {"cell": {"a": 4.676, "c": 2.975}, "sites": [["Ti", "2a", 0, 0, 0], ["O", "4f", 0.3057, 0.3057, 0]], "relaxed_in": "revPBE", "starting_structure": "a measured one from the Crystallography Open Database"}, "values": {"electronic_permittivity": 7.82, "static_permittivity": null, "refractive_index": 2.796, "birefringence": 0.297, "lowest_optical_vibration_at_Γ_in_cm⁻¹": -143, "highest_vibration_at_Γ_without_the_longitudinal_shift_in_cm⁻¹": 755, "highest_vibration_at_Γ_with_the_longitudinal_shift_in_cm⁻¹": 755}, "notes_on_the_results": {"notes": ["Electronic permittivity ε∞, with the ions held: 7.25 in the plane of a and b and 8.94 along c, with a mean of 7.82. Well below the gap and above the vibrations, the mean gives a refractive index of 2.796, and the birefringence is 0.297, with the higher index for a field along c.", "Born charges in e, as means over directions: Ti +6.71 (principal values +5.15, +7.18 and +7.81), O −3.36 (principal values −4.85, −3.90 and −1.32).", "The static permittivity is too unsure to count as a result. A vibration at Γ is imaginary, at 143i cm⁻¹, so in revPBE the crystal would distort, unless zero-point motion or heat holds it. The ions' response holds only at a minimum. Moving the atoms along the vibration at 143i cm⁻¹ would lower the space group to P4_2nm. From the electrons and the real vibrations alone, the static permittivity would be 9.43 in the plane of a and b and 8.94 along c, with a mean of 9.27.", "Optical vibrations at Γ, without the longitudinal shift, in cm⁻¹: 143i*, 122i* (×2), 80i, 155, 344, 347* (×2), 416, 418 (×2), 465* (×2), 554, 755. Those marked * are infrared-active. The lowest one's kinetic energy is 60% O and 40% Ti, and the highest one's 100% O. With the field that a long polar wave brings, the polar vibrations reach 728 cm⁻¹ at most, so the highest frequency is still the 755 of one that isn't polar."], "on_the_method": {"caveats": ["The static permittivity is too unsure to count as a result. A vibration at Γ is imaginary, at 143i cm⁻¹, so in revPBE the crystal would distort, unless zero-point motion or heat holds it."]}}, "run_times": {"this_calculation": ["Our DFT code, revPBE DFPT Γ-point phonons, permittivity and Born charges with their ground state (6 atoms, 216 k-points, 288-point k-mesh for the field's response in a reduced basis): 52 s on 4 vCPUs (AMD EPYC)."]}}